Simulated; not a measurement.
{"formula": "C13H13ClCuN2O3", "space_group": "P-1", "property": "effective masses", "method": {"name": "r²SCAN+rVV10 without spin–orbit coupling or phonons, as the bare bands' conductivity masses, averaged over each edge's carriers at 300 K", "program": "The DFT code and BoltzTraP2 26.3.1"}, "notes": ["A carrier's mass is the harmonic mean over directions.", "The distance to the next band is the least at one k-point, among the states within 0.1 eV of the edge.", "A density-of-states mass is that of one band with both spins which would hold as many carriers.", "The moments are held in their order, which a real crystal may have lost at 300 K. Another order, even of nearly the same energy, can halve or double a heavy mass.", "Values are capped at 50 mₑ. A heavier mass is only rough, and the interpolation's noise can make it far too light.", "Coordinates of k are in the reciprocal axes of the conventional cell.", "The remaining notes are on the crystal's structure and ground state.", "r²SCAN binds monovalent Cu in oxides too weakly against divalent Cu and the metal, by about 0.1 eV for each Cu atom in our test against measurement. So it makes Cu₂O unstable against CuO and Cu, though the real one is stable. r²SCAN binds monovalent Cu in halides too weakly against divalent Cu and the metal, by 0.3 to 0.5 eV for each Cu atom in our tests against measurement. So it makes the real CuCl, CuBr and CuI unstable, and halides with less Cu too stable.", "Without a U, the gap in r²SCAN+rVV10 of a compound with moments on an open d shell can be several times too narrow.", "r²SCAN+rVV10 can choose the wrong magnetic order, or give one to a crystal that really has none."], "caution": "Some of these results are doubtful; see the notes after them.", "values": {"electron_mass_mₑ": "over 50", "electron_masses_by_direction_mₑ": {"at 9° from a": "over 50", "at 6° from [01−1]": "over 50", "at 13° from [111]": "over 50"}, "electron_density_of_states_mass_mₑ": 20, "effective_density_of_conduction_states_at_300_K_per_cm3": 2.2e+21, "conduction_bottom_at": "zone-boundary point k = (0.5, −0.5, 0)", "distance_to_the_next_conduction_band_of_its_spin_eV": 0.0, "distance_to_the_conduction_bottom_of_the_other_spin_eV": 0.52, "hole_mass_mₑ": "over 50", "hole_masses_by_direction_mₑ": {"at 16° from [10−1]": "over 50", "at 12° from [1−11]": "over 50", "at 18° from [111]": "over 50"}, "hole_density_of_states_mass_mₑ": 14, "effective_density_of_valence_states_at_300_K_per_cm3": 1.3e+21, "valence_top_at": "zone-boundary point k = (0, 0.5, 0)", "distance_to_the_next_valence_band_of_its_spin_eV": 0.0, "distance_to_the_valence_top_of_the_other_spin_eV": 0.12}, "structure": {"cell": {"a": 7.443, "b": 9.016, "c": 11.073, "alpha": 90.14, "beta": 104.7, "gamma": 114.74}, "sites": [["N", "2i", 0.1365, 0.0405, 0.2184], ["N", "2i", 0.2308, 0.6393, 0.4925], ["H", "2i", 0.003, 0.3623, -0.0018], ["H", "2i", 0.1762, 0.4811, 0.8365], ["H", "2i", 0.1289, 0.5561, 0.3005], ["H", "2i", 0.156, 0.4093, 0.403], ["H", "2i", 0.184, 0.8257, 0.5638], ["H", "2i", 0.2538, 0.4824, 0.6269], ["H", "2i", 0.3041, 0.6835, 0.6884], ["H", "2i", 0.3243, 0.9201, 0.26], ["H", "2i", 0.3787, 0.5736, 0.3803], ["H", "2i", 0.4446, 0.4059, 0.7987], ["H", "2i", 0.4904, 0.6525, 0.6299], ["H", "2i", 0.5126, 0.0457, 0.1033], ["H", "2i", 0.4471, 0.7777, 0.0683], ["Cu", "2i", 0.0237, 0.0537, 0.6593], ["C", "2i", 0.0822, 0.1452, 0.152], ["C", "2i", 0.0844, 0.827, 0.8112], ["C", "2i", 0.1204, 0.3305, 0.9823], ["C", "2i", 0.1752, 0.2208, 0.0574], ["C", "2i", 0.1673, 0.7563, 0.4772], ["C", "2i", 0.2165, 0.3947, 0.8913], ["C", "2i", 0.2222, 0.5382, 0.3868], ["C", "2i", 0.2876, 0.0044, 0.2006], ["C", "2i", 0.3335, 0.1809, 0.0374], ["C", "2i", 0.3257, 0.6134, 0.6175], ["C", "2i", 0.3701, 0.3534, 0.8708], ["C", "2i", 0.3879, 0.0724, 0.1127], ["C", "2i", 0.4298, 0.2502, 0.9435], ["O", "2i", 0.091, 0.7859, 0.3704], ["O", "2i", 0.1432, 0.7248, 0.8559], ["O", "2i", 0.1573, 0.9177, 0.7296], ["Cl", "2i", 0.2473, 0.1646, 0.5412]], "relaxed_in": "r²SCAN+rVV10", "starting_structure": "a measured one from the Crystallography Open Database"}, "ground_state": {"method": "r²SCAN+rVV10", "program": "dft", "energy_above_hull_meV_per_atom": 204, "magnetic_order": "ferromagnetic", "kind_of_order_is_decided_in_this_method": false}, "notes_on_the_results": {"notes": ["Electrons, whose edge lies at the zone-boundary point k = (0.5, −0.5, 0): 140 mₑ at 9° from a, 550 at 6° from [01−1] and 9300 at 13° from [111], with a harmonic mean of 340. Their density-of-states mass, that of one band with both spins which would hold as many carriers as all their valleys do, is 19.5 mₑ. Two bands of one spin meet at the edge, to within 5 meV. The other spin's edge lies about 0.52 eV higher.", "Holes, whose edge lies at the zone-boundary point k = (0, 0.5, 0): 94 mₑ at 16° from [10−1], 330 at 12° from [1−11] and 440 at 18° from [111], with a harmonic mean of 190. Their density-of-states mass, that of one band with both spins which would hold as many carriers as all their valleys do, is 13.6 mₑ. At the edge's own wavevector, the next band of its spin lies 0.05 eV lower. Among the states within 0.1 eV of the edge, that vertical distance falls to zero. The other spin's edge lies about 0.12 eV lower.", "HSE06 puts the conduction bottom at Γ, so the electrons' masses may differ from these.", "HSE06 puts the valence top at zone-boundary point k = (0.5, 0, −0.5), so the holes' masses may differ from these.", "The gap of these bands, 1.75 eV, is well under HSE06's, 3.20, but HSE06 can overstate the gaps of such compounds, so either may be the nearer.", "The remaining notes are on the crystal's structure and ground state.", "Its volume ends 7% smaller than in the measured structure from which it began. The calculation leaves out thermal and zero-point expansion.", "The magnetic order is undecided, since the lowest states are too close to rank with confidence."], "on_the_method": {"known_error": "We have no test on magnets or on crystals of molecules or on bands as narrow as its electrons' and holes', whose masses depend strongly on the functional, and whose real carriers often hop as small polarons."}}, "run_times": {"this_property": ["r²SCAN+rVV10 single point with band energies, 5 runs (66 atoms, 60 k-points, spin-polarised): from 63 s (bands at 1 k-point) to 3.8 min (bands at 320 k-points) on 16 vCPUs, summing to 12 min.", "BoltzTraP2, band interpolation and Boltzmann transport (66 atoms, 8 bands, 146 irreducible k-points): 4 s on 4 vCPUs (AMD EPYC).", "Together these used 3.2 vCPU-hours."]}}